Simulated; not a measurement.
{"formula": "Rb4Cu3PuCl12", "space_group": "Fmmm", "property": "magnetic ground state among collinear orders", "method": {"name": "r²SCAN+U+rVV10 (U = 3 eV on Cu)", "program": "dft", "known_error": "It can choose the wrong order, or give one to a crystal that really has none, and on three antiferromagnets of divalent Cu in our tests, r²SCAN with a U made the strongest coupling 1.3 to 1.9 times the measured one."}, "notes": ["The moments are spins alone, and a site's is that within a sphere whose radius is about 0.4 of its atom's shortest bond.", "A label such as Cu2 counts that element's sites, in the structure's order.", "The values with spin–orbit coupling rest on a further run, with no atom moved and the spins started along c. All the others leave it out. A small change in an actinide's spin doesn't show that the coupling matters little.", "The polarisation is averaged over about 0.1 eV.", "A partly filled 5f shell has several states in r²SCAN, and a calculation can end in one that is up to 0.1 eV per atom above the lowest, with another gap and another ranking of the magnetic orders. An order of the 5f electrons can distort a crystal far more here than it really does: in our tests it strained a cubic one by 3.5%.", "The moments on plutonium are the spins alone, without the orbital moment, which opposes the spin and is usually as large or larger. The real moments on plutonium, and their order, may be quite different, or they may vanish. With five 5f electrons plutonium's real moment is about 1 μB at most, and with six it is zero, so a larger spin here doesn't mean a larger real moment.", "The fillings of the 5f orbitals in these states weren't compared, so some of the difference between them may not be a coupling of the spins.", "The ground state's two gaps alone don't show whether spin–orbit coupling has inverted the bands."], "caution": "Some of these results are doubtful; see the notes after them.", "values": {"magnetic_order": "ferrimagnetic", "kind_of_order_is_decided_in_this_method": true, "net_moment_μB_per_formula_unit": 3.01, "magnetisation_T": 0.069, "site_moments_μB": {"Cu2": -0.19, "Cu1": -0.46, "Pu": 4.12, "Cl3": -0.08, "Cl1": -0.05, "Cl4": -0.03}, "spin_polarisation_at_fermi_level_percent": 73, "with_spin_orbit": {"sizes_of_spin_moments_μB": {"Cu": {"from": 0.17, "to": 0.45}, "Pu": 3.88}, "net_spin_moment_μB_per_formula_unit": 2.85}, "without_it_on_the_same_k_points": {"sizes_of_spin_moments_μB": {"Cu": {"from": 0.19, "to": 0.46}, "Pu": 4.12}, "net_spin_moment_μB_per_formula_unit": 3.02}, "list_of_orders": [{"order": "spins opposed in all of the Cu–Pu pairs at 5.00 Å and half at 7.07 Å (0.3 μB on only 1/3 of the Cu)", "energy_meV_per_magnetic_atom": -80}, {"order": "parallel spins on Pu with Cu opposed", "energy_meV_per_magnetic_atom": 0}, {"order": "spins opposed in all of the Cu–Pu pairs at 5.00 Å and none at 7.07 Å (0.3 μB on only half of the Cu)", "energy_meV_per_magnetic_atom": 35}]}, "structure": {"cell": {"a": 10.274, "b": 13.985, "c": 14.076}, "sites": [["Rb", "8d", 0.25, 0, 0.25], ["Rb", "8e", 0.25, 0.25, 0], ["Cu", "4a", 0, 0, 0], ["Cu", "8c", 0, 0.25, 0.25], ["Pu", "4b", 0, 0, 0.5], ["Cl", "8f", 0.25, 0.25, 0.25], ["Cl", "8g", 0.2499, 0, 0], ["Cl", "16m", 0, 0.12, 0.1191], ["Cl", "16m", 0, 0.1291, 0.3681]], "relaxed_in": "r²SCAN+U+rVV10 (U = 3 eV on Cu)", "starting_structure": "a calculated one from the Alexandria database"}, "ground_state": {"method": "r²SCAN+U+rVV10", "program": "dft", "energy_above_hull_meV_per_atom": 41}, "notes_on_the_results": {"notes": ["By their coarse meshes of k-points, the list's energies can be several meV off.", "The crystal's structure is within 0.1 Å of space group I4/mmm.", "The crystal's relaxation began in space group Im-3m with 20 atoms in the primitive cell, and didn't keep that symmetry.", "The pairs that Cl bridges at over 140° are Cu–Cl–Cu at 4.96 Å (180°) and 5.14 Å (180°), all parallel; and Cu–Cl–Pu at 4.96 Å (179°) and 5.14 Å (180°), all opposed.", "This is the lowest state found from five collinear starts. The list's distances and energies, per Pu, are from rougher runs with fewer k-points, on the structure relaxed from parallel spins. The order that ends lowest has all at 5.00 Å and all at 7.07 Å opposed. With the two compared states relaxed and with the full k-points, this state lies 180 meV per Pu below the state whose large Pu spins are parallel. The order that is lowest in the list ends 8.1 meV per Pu above this one.", "This order ends lower than in the list, after a relaxation that strains the crystal by up to 2.7% and shifts atoms by up to 0.11 Å.", "This order would keep the crystal's symmetry, but gains by a distortion that changes it, to which another order led.", "The electrons with a U may settle in several states, and this is the lowest that a search found in this cell. The orbitals with a U have less symmetry than the starting structure, and the atoms were free to follow.", "It isn't a half-metal: the majority spin has a gap of 0.09 eV, but the bands that touch have opposite spins. r²SCAN puts the filled 5f levels of plutonium too high and the empty ones too low, which can close a gap, and then makes its magnetic order and spin polarisation unreliable.", "The crystal comes out as a metal with its U, which suits insulators: a U favours moments, and an order of charges or orbitals that would open a gap can be missed."]}}